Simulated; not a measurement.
{"formula": "HfTiSbP", "space_group": "P6_3mc", "property": "electric field gradients and quadrupole couplings", "method": {"name": "r²SCAN", "program": "dft", "known_error": "In our tests on 74 crystals, 83 quadrupole couplings of various elements lay typically 10% from the measured ones, and within 25% four times in five, though small ones can be far off."}, "notes": ["The gradients are for atoms at rest. Vzz is the tensor's principal value of largest size. A coupling is the size of eQVzz/h, for the isotope's tabulated quadrupole moment Q (Stone, IAEA, INDC(NDS)-0833, 2021).", "Spin–orbit coupling is left out, which can move the gradients at and beside Hf and Sb. In our tests it moved some heavy elements' by next to nothing, and Bi's in Bi₂Se₃ by over half."], "caution": "Some of these results are doubtful; see the notes after them.", "structure": {"cell": {"a": 3.725, "c": 12.836}, "sites": [["Hf", "2b", "1/3", "2/3", 0], ["Ti", "2b", "1/3", "2/3", 0.2968], ["Sb", "2b", "1/3", "2/3", 0.6547], ["P", "2a", 0, 0, 0.3917]], "relaxed_in": "r²SCAN", "starting_structure": "a calculated one from the Open Quantum Materials Database"}, "values": {"sites": {"Hf": {"Vzz_1e21_V_per_m2": -3.5, "asymmetry": 0.0, "isotope": "177Hf", "quadrupole_coupling_size_MHz": 285, "highest_NQR_line_MHz": 61.1}, "Ti": {"Vzz_1e21_V_per_m2": -1.15, "asymmetry": 0.0, "isotope": "49Ti", "quadrupole_coupling_size_MHz": 6.89, "highest_NQR_line_MHz": 1.48}, "Sb": {"Vzz_1e21_V_per_m2": -5.84, "asymmetry": 0.0, "Vzz_axis": "along c", "isotope": "121Sb", "quadrupole_coupling_size_MHz": 76.7, "highest_NQR_line_MHz": 23.0}, "P": {"Vzz_1e21_V_per_m2": 0.6, "asymmetry": 0.0}}}, "ground_state": {"method": "r²SCAN", "program": "dft", "energy_above_hull_meV_per_atom": 2, "magnetic_order": "none"}, "notes_on_the_results": {"notes": ["By Löwdin's projections, Sb's p orbital along the axis of Vzz holds 1.29 electrons, and the two across it 1.21 each on average. These counts move charge from anions to cations, so they compare only between sites with like neighbours, and to about 0.03 electron. In our tests an imbalance of under 0.2 electron followed the gradient poorly.", "At Hf, Ti and P, a coarser mesh of k-points may change the gradient by up to a quarter, or by 0.04 × 10²¹ V/m² where it is small."]}, "run_times": {"this_property": ["r²SCAN single point with electric field gradients (8 atoms, 3,388 k-points): 15 s on 16 vCPUs (AMD EPYC).", "r²SCAN single point with electric field gradients (8 atoms, 1,445 k-points): 29 s on 4 vCPUs (AMD EPYC).", "r²SCAN single point (8 atoms, 676 k-points): 27 s on 4 vCPUs (AMD EPYC).", "Together these used 7.7 vCPU-minutes."]}}